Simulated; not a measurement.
{"formula": "BaGeS3", "space_group": "P2_1/c", "property": "spin–orbit splittings at the band edges", "method": {"name": "r²SCAN with spin–orbit coupling", "program": "dft", "known_error": "In our tests on 11 semiconductors with no atom heavier than tellurium, r²SCAN's split-off energies were typically 5% under the measured ones (in Carrier and Wei, arXiv:cond-mat/0403409), while its gaps are usually too narrow, and its spin splittings have had only one test against measurement (Sakano et al., arXiv:1205.3005)."}, "notes": ["The bands, and so the gap, were made self-consistent with spin–orbit coupling, with no atom moved.", "The crystal has an inversion, which with time reversal keeps every level twofold, so no band's spins are split.", "Coordinates of k are in the reciprocal axes of the conventional cell.", "The remaining notes are on the crystal's structure and ground state.", "A crystal with this formula and space group has been made, but this one began from another, predicted structure, and needn't have the same arrangement of atoms.", "The gap in r²SCAN+rVV10 is typically 20 to 30% too narrow, by our tests."], "values": {"r²SCAN_gap_without_the_coupling_eV": 1.97, "r²SCAN_gap_with_the_coupling_eV": 1.96, "valence_top_at": "Γ", "conduction_bottom_at": "near k = (0, 0.04, 0)", "valence_spin_splitting_meV": 0, "valence_spin_splitting_coefficient_α_eV_Å": 0, "conduction_spin_splitting_meV": 0, "conduction_spin_splitting_coefficient_α_eV_Å": 0}, "structure": {"cell": {"a": 7.46, "b": 10.92, "c": 6.703, "beta": 105.8}, "sites": [["Ba", "4e", 0.1849, 0.0826, 0.3262], ["Ge", "4e", 0.301, 0.694, 0.4599], ["S", "4e", 0.0585, 0.6866, 0.8859], ["S", "4e", 0.2358, 0.5042, 0.3892], ["S", "4e", 0.4962, 0.7209, 0.7889]], "relaxed_in": "r²SCAN+rVV10", "starting_structure": "a calculated one from the Open Quantum Materials Database"}, "ground_state": {"method": "r²SCAN+rVV10", "program": "dft", "energy_above_hull_meV_per_atom": 34, "magnetic_order": "none"}, "notes_on_the_results": {"notes": ["Without the coupling, the valence edge at Γ has three levels within 299 meV. With it, the second pair of levels there lies 260 meV lower than the first, and the third 299 meV lower. The closest fit to one threefold level has a split-off energy of under 1 meV. That doesn't count as a value, since unrelated levels can fit so small an energy by chance.", "Without the coupling, the conduction edge isn't a threefold level that lies clear of the other bands, so it gets no split-off energy.", "The remaining notes are on the crystal's structure and ground state.", "The crystal lies 34 meV per atom above another structure of this formula, one from the Materials Project in space group P2_1/c too but with its atoms arranged differently."]}, "run_times": {"this_property": ["r²SCAN single point (20 atoms, 20 k-points): 16 s on 4 vCPUs (AMD EPYC).", "r²SCAN single point (20 atoms, 90 k-points): 15 s on 16 vCPUs (AMD EPYC).", "r²SCAN single point with band energies (20 atoms, 20 k-points, bands at 69 k-points): 17 s on 16 vCPUs (AMD EPYC).", "r²SCAN single point with band energies (20 atoms, 20 k-points, bands at 5 k-points): 19 s on 4 vCPUs (AMD EPYC).", "r²SCAN+SOC single point with band energies (20 atoms, 20 k-points, with a search for the band edges over many further k-points): 23 s on 16 vCPUs (AMD EPYC).", "Together these used 17 vCPU-minutes."]}}